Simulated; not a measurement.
{"series": "3 layers of WSe₂, stacked as AbA CaC AbA", "what_changes": "the density of added electrons", "about": "These values are gathered from the members' own records, and the series may have further members that aren't given here. A pair of members is compared in the methods that have both. The methods disagree on it if two put it in opposite orders, each by more than any stated margin, and it's otherwise too close to tell if one is within that margin. Signs are counted likewise. A percentage is null where the mean size is within the margin. Agreement between methods doesn't show that they're right.", "quantities": [{"quantity": "the potential's step in the stack, in mV", "methods_and_checks": ["Plane-wave PAW DFT in VASP, for free-standing layers with static nuclei, each in its method's own structure. Each layer's type of structure is assumed, and it may never have been made in that form. A stacking's letters are its planes' sites from the bottom, with capitals for the anions and a space between layers. A step is the electrostatic potential in the vacuum above less that below. With carriers, r²SCAN+rVV10's steps are 38% off those measured in bilayers over one gate, and mostly too high. The atoms are held."], "members": [{"member": "−3×10¹³ electrons/cm²", "r²SCAN+rVV10": 0.0, "rev-vdW-DF2": 0.0, "rev-vdW-DF2 with spin–orbit coupling": 0.0, "LDA": 0.0}, {"member": "−1×10¹³ electrons/cm²", "r²SCAN+rVV10": 0.0, "rev-vdW-DF2": 0.0, "rev-vdW-DF2 with spin–orbit coupling": 0.0, "LDA": 0.0}, {"member": "−0.3×10¹³ electrons/cm²", "r²SCAN+rVV10": 0.0, "rev-vdW-DF2": 0.0, "rev-vdW-DF2 with spin–orbit coupling": 0.0, "LDA": 0.0}, {"member": "0×10¹³ electrons/cm²", "r²SCAN+rVV10": 0.0, "rev-vdW-DF2": 0.0, "rev-vdW-DF2 with spin–orbit coupling": 0.0, "LDA": 0.0}, {"member": "+0.3×10¹³ electrons/cm²", "r²SCAN+rVV10": 0.0, "rev-vdW-DF2": 0.0, "rev-vdW-DF2 with spin–orbit coupling": 0.0, "LDA": 0.0}, {"member": "+1×10¹³ electrons/cm²", "r²SCAN+rVV10": 0.0, "rev-vdW-DF2": 0.0, "rev-vdW-DF2 with spin–orbit coupling": 0.0, "LDA": 0.0}, {"member": "+3×10¹³ electrons/cm²", "r²SCAN+rVV10": 0.0, "rev-vdW-DF2": 0.0, "rev-vdW-DF2 with spin–orbit coupling": 0.0, "LDA": 0.0}], "agreement": {"margin": 0.5, "all methods": {"on_each_member's_sign": {"agree": 0, "disagree": 0, "too_close_to_tell": 7}, "on_each_pair's_order": {"agree": 0, "disagree": 0, "too_close_to_tell": 21}}, "rev-vdW-DF2 against r²SCAN+rVV10": {"on_each_member's_sign": {"agree": 0, "disagree": 0, "too_close_to_tell": 7}, "on_each_pair's_order": {"agree": 0, "disagree": 0, "too_close_to_tell": 21}, "mean_difference": 0.0, "mean_absolute_difference_as_percent_of_the_mean_size": null, "mean_absolute_difference_in_changes_between_members_as_percent_of_their_mean_size": null}, "rev-vdW-DF2 with spin–orbit coupling against r²SCAN+rVV10": {"on_each_member's_sign": {"agree": 0, "disagree": 0, "too_close_to_tell": 7}, "on_each_pair's_order": {"agree": 0, "disagree": 0, "too_close_to_tell": 21}, "mean_difference": 0.0, "mean_absolute_difference_as_percent_of_the_mean_size": null, "mean_absolute_difference_in_changes_between_members_as_percent_of_their_mean_size": null}, "LDA against r²SCAN+rVV10": {"on_each_member's_sign": {"agree": 0, "disagree": 0, "too_close_to_tell": 7}, "on_each_pair's_order": {"agree": 0, "disagree": 0, "too_close_to_tell": 21}, "mean_difference": 0.0, "mean_absolute_difference_as_percent_of_the_mean_size": null, "mean_absolute_difference_in_changes_between_members_as_percent_of_their_mean_size": null}}}]}